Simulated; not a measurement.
{"formula": "Fr2NaGaCl6", "space_group": "Fm-3m", "property": "refractive index and optical absorption", "method": {"name": "r²SCAN+rVV10 by independent particles, moved to HSE06's gap, without excitons, local fields, phonons or spin–orbit coupling", "program": "dft", "known_error": "In our tests on 54 crystals with direct gaps over 1.2 eV, it missed the refractive index measured below the gap by 3% on average, while Abbe numbers were about a quarter too high, and absorption near the edge was often only half the measured."}, "notes": ["The onsets rest on HSE06's gap, which is too narrow in such halides, and leave out excitons, which lower a real edge and so take back part of that error. In our tests on five, that gap lay from 1.5 eV under the measured edge of absorption to 0.3 above it.", "The remaining notes are on the crystal's structure and ground state.", "Nearly all the compounds of Fr from which the hull is built are copies of like elements' compounds, so a missing competing phase is likelier than usual.", "The gap of a halide in r²SCAN+rVV10 is typically 25 to 35% too narrow, by our tests."], "values": {"refractive_index_at_long_wavelengths": 1.76, "electronic_permittivity": 3.1, "refractive_index_at_589_nm": 1.79, "abbe_number": 42, "onset_of_direct_absorption_at_1_per_μm_eV": 4.49, "onset_above_band_gap_eV": 0.26, "onset_of_direct_absorption_at_10_per_μm_eV": 7.3, "direct_absorption_at_589_nm_per_μm": 0, "efficiency_of_an_ideal_solar_cell_0.5_μm_thick_by_direct_absorption_percent": 0.0}, "structure": {"cell": {"a": 10.334}, "sites": [["Fr", "8c", 0.25, 0.25, 0.25], ["Na", "4a", 0, 0, 0], ["Ga", "4b", 0.5, 0.5, 0.5], ["Cl", "24e", 0.2692, 0, 0]], "relaxed_in": "r²SCAN+rVV10", "starting_structure": "a guess, made by putting other elements into another crystal's structure, with its cell estimated from like compounds, by learned potentials and a fit to DFT's volumes"}, "ground_state": {"method": "r²SCAN+rVV10", "program": "dft", "energy_above_hull_meV_per_atom": 10, "magnetic_order": "none"}, "notes_on_the_results": {"notes": ["Every transition is moved up by 0.87 eV, which makes the least direct gap 4.23 eV, as in HSE06. That is also its band gap.", "The transition across r²SCAN+rVV10's least direct gap, at Γ, is forbidden or nearly so: its Kane energy 2|p|²/m is under 0.01 eV. The first transition at that point whose mean Kane energy is 1 eV or more lies 0.24 eV higher.", "Up to 11 eV, the mean ε₂, smoothed by 0.1 eV, has peaks of 0.61 at 5.6 eV, 3.7 at 8.1 eV, 4.5 at 9.5 eV and 5.8 at 10.6 eV."]}, "run_times": {"this_property": ["HSE06 single point with band energies (10 atoms, 3×3×3 k-mesh, bands at 3 k-points): 19 s on 16 vCPUs (Intel Xeon).", "r²SCAN+rVV10 single point with independent-particle optics, 2 runs (10 atoms, 4×4×4 k-mesh): 36 s (1 k-point for the optics, 22 empty bands) and 1.8 min (50 empty bands, k·p interpolation between the k-points) on 4 vCPUs (Intel Xeon).", "Together these used 15 vCPU-minutes."]}}